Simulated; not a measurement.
{"series": "Si on Sr's site in different crystals", "what_changes": "the host, in order of its band gap", "about": "These values are gathered from the members' own records, and the series may have further members that aren't given here. A pair of members is compared in the methods that have both. The methods disagree on it if two put it in opposite orders, each by more than any stated margin, and it's otherwise too close to tell if one is within that margin. Signs are counted likewise. A percentage is null where the mean size is within the margin. Agreement between methods doesn't show that they're right.", "quantities": [{"quantity": "the donor level, at which it stops being positive, in eV below the conduction-band bottom", "methods_and_checks": ["Each member is one guest atom in a supercell at one k-point, corrected for the cell's size, and usually by a larger cell in r²SCAN, which in narrow gaps has four. With VASP its structures were searched for in PBEsol and relaxed in r²SCAN, with rVV10 where that is named. The hybrids HSE06 and DD-RSH-CAM, in our DFT code, start mainly from those and from each other's, and r²SCAN's levels are set against HSE06's band edges, so the three aren't independent. Spin–orbit coupling is left out. Where an element has several sites, members may be on different ones. A value that isn't settled is left out, and the members' own records have further doubts. On 104 measured levels r²SCAN was 14% of the gap off on average, which passed our mark. It missed on 3d metals on a site and in Ge. On 105 measured levels HSE06 was 13% of the gap off on average, which passed our mark. It missed on 3d metals on a site, on interstitials and in Ge. On 98 measured levels DD-RSH-CAM was 16% of the gap off on average, which passed our mark. It missed on 3d metals on a site, on interstitials, in Ge, on single acceptors, on interstitial hydrogen and on 3d metals. The tests of the method as it's run here weren't blind: the calculation, and our rules for which values count, were refined after results on those cases had been seen, though nothing was fitted to them. In earlier blind tests against measurement, all three passed our mark on hydrogen and missed it on single donors, and r²SCAN passed it on 3d metals and missed it on single acceptors. A level in the gap is never negative, so the tally of signs says nothing here."], "members": [{"member": "SrTiO3 (Pm-3m)", "note": "It is (+2/0) in each method. The host is probably unstable at 0 K. It has no larger supercell.", "r²SCAN": 0.15, "HSE06": 0.08, "DD-RSH-CAM": 0.51}, {"member": "SrBi2Ta2O9 (Cmc2_1)", "note": "It is (+2/0) in each method.", "r²SCAN": 0.25, "HSE06": 0.25, "DD-RSH-CAM": 0.52}], "agreement": {"margin": 0.05, "all methods": {"on_each_member's_sign": {"agree": 2, "disagree": 0}, "on_each_pair's_order": {"agree": 0, "disagree": 0, "too_close_to_tell": 1}}, "HSE06 against r²SCAN": {"on_each_member's_sign": {"agree": 2, "disagree": 0}, "on_each_pair's_order": {"agree": 1, "disagree": 0}, "mean_difference": -0.035, "mean_absolute_difference_as_percent_of_the_mean_size": 17.5, "mean_absolute_difference_in_changes_between_members_as_percent_of_their_mean_size": 70.0}, "DD-RSH-CAM against r²SCAN": {"on_each_member's_sign": {"agree": 2, "disagree": 0}, "on_each_pair's_order": {"agree": 0, "disagree": 0, "too_close_to_tell": 1}, "mean_difference": 0.315, "mean_absolute_difference_as_percent_of_the_mean_size": 157.5, "mean_absolute_difference_in_changes_between_members_as_percent_of_their_mean_size": 90.0}}}, {"quantity": "formation energy from the elements at 0 K, with the Fermi level in mid-gap, in eV", "methods_and_checks": ["The guest comes from its element at 0 K, and any atom that it replaces returns to its own, so no compound limits their chemical potentials. The Fermi level is in the middle of HSE06's gap, and each method has its own lowest charge there. The elements have r²SCAN's structures and magnetic orders in each method, but for weak moments and moves worth under 0.05 eV, and any change that r²SCAN found in a larger supercell is added in each. Unless it's noted otherwise, the r²SCAN and rev-vdW-DF2 values are VASP's, shifted by our DFT code's difference from it on single points in r²SCAN. The HSE06 value comes from the same code and supercells as its levels, with no dispersion forces. The rev-vdW-DF2 value comes from single points in VASP on r²SCAN's structures and spins, at each charge within 0.5 eV of the lowest in r²SCAN. HSE06's and rev-vdW-DF2's formation energies haven't been checked against measurements."], "members": [{"member": "SrTiO3 (Pm-3m)", "note": "The host is probably unstable at 0 K. It has no larger supercell.", "r²SCAN": 2.14, "HSE06": 1.67, "rev-vdW-DF2": 2.29}, {"member": "SrBi2Ta2O9 (Cmc2_1)", "r²SCAN": 2.05, "HSE06": 1.84, "rev-vdW-DF2": 2.08}], "agreement": {"margin": 0.1, "all methods": {"on_each_member's_sign": {"agree": 2, "disagree": 0}, "on_each_pair's_order": {"agree": 0, "disagree": 1}}, "HSE06 against r²SCAN": {"on_each_member's_sign": {"agree": 2, "disagree": 0}, "on_each_pair's_order": {"agree": 0, "disagree": 0, "too_close_to_tell": 1}, "mean_difference": -0.34, "mean_absolute_difference_as_percent_of_the_mean_size": 16.2, "mean_absolute_difference_in_changes_between_members_as_percent_of_their_mean_size": null}, "rev-vdW-DF2 against r²SCAN": {"on_each_member's_sign": {"agree": 2, "disagree": 0}, "on_each_pair's_order": {"agree": 0, "disagree": 0, "too_close_to_tell": 1}, "mean_difference": 0.09, "mean_absolute_difference_as_percent_of_the_mean_size": 4.3, "mean_absolute_difference_in_changes_between_members_as_percent_of_their_mean_size": null}}}]}